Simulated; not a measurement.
{"formula": "Tm", "space_group": "P6_3/mmc", "property": "relaxed structure and ground state", "method": {"name": "SCAN", "program": "VASP 6.6.1", "in_general": "The crystal is relaxed with density functional theory in VASP, a plane-wave PAW code, using SCAN, a meta-GGA functional, with spin. DFT starts from a learned potential's guess (PET-MAD or PET-OMat) where that lies near the starting structure, and from the starting structure too where the guess goes far. A few collinear magnetic orders are tried wherever a moment survives, and the relaxation keeps the starting symmetry unless such an order lowers it. All this is at 0 K, for perfectly ordered crystals, without zero-point energy, spin–orbit coupling, a Hubbard U or long-range dispersion forces. VASP gives the energies, forces and stresses, and our own optimiser moves the atoms and the cell, with the stress corrected for the finite cutoff.", "caveats": ["Holding 4f in the core can leave false steps in formation energy against La and Lu, which keep it in the valence. We haven't measured them in SCAN. A frozen 4f shell overstates the lanthanides' contraction. In our r²SCAN tests against measured cells, insulators' volumes were typically 2% too large with Pr or Nd and 1 to 2% too small with Dy to Tm, against 0.5% too large with Y, La or Lu.", "Our PAW files hold the 4f electrons of Tm in the core, as those of a trivalent ion, so its 4f moments and levels are left out unless a method treats that shell by name."]}, "notes": ["Tm is calculated as trivalent, with its 4f electrons held in the core, so their moment and levels are left out.", "Holding 4f in the core can leave false steps in formation energy against La and Lu, which keep it in the valence. We haven't measured them in SCAN. A frozen 4f shell overstates the lanthanides' contraction. In our r²SCAN tests against measured cells, insulators' volumes were typically 2% too large with Pr or Nd and 1 to 2% too small with Dy to Tm, against 0.5% too large with Y, La or Lu."], "values": {"volume_Å3_per_atom": 29.29, "density_g_per_cm3": 9.58, "formation_energy_eV_per_atom": 0.0, "band_gap_eV": 0.0, "magnetic_order_without_4f_moments": "ferromagnetic", "net_spin_moment_without_4f_moments_μB_per_formula_unit": 0.25, "largest_atomic_spin_moment_without_4f_moments_μB": 0.14}, "structure": {"cell": {"a": 3.515, "c": 5.475}, "sites": [["Tm", "2c", "1/3", "2/3", 0.25]], "relaxed_in": "SCAN", "starting_structure": "a measured one from the Crystallography Open Database", "before_relaxation": {"space_group": "P6_3/mmc", "cell": {"a": 3.543, "c": 5.571}, "sites": [["Tm", "2c", "1/3", "2/3", 0.25]]}}, "measured": ["Measured at an unlisted temperature: a = 3.543 Å and c = 5.571 Å (Harris and Raynor, Journal of the Less-Common Metals 17, 336, 1969; COD 1540058). The relaxed volume is 3.3% smaller."], "notes_on_the_results": {"notes": ["Relaxed Tm: space group P6_3/mmc, 2 atoms in the primitive cell, 29.29 Å³ per atom, 9.58 g/cm³", "Neighbours: Tm has 12 Tm (6 at 3.41 and 6 at 3.51 Å) [anticuboctahedron].", "Formation energy: 0.000 eV per atom, from hcp Tm (space group P6_3/mmc, with weak ferromagnetic 5d moments in SCAN).", "Magnetism: undecided, since the lowest states are too close to rank with confidence. The results here are for one of them, which is ferromagnetic, with a net moment of 0.25 μB per formula unit (μ₀M = 0.100 T). The moments within atomic spheres, whose radii are about 0.4 of each atom's shortest bond and so grow with it, are Tm 0.14 μB. DFT often gives a metal weak moments that the real one lacks, so these may not be real. Tm's 4f moment is left out, since its 4f electrons are held in the core.", "This is the lowest state found from seven collinear starts. On the structure relaxed from parallel spins, rougher runs with fewer k-points give the states these energies in meV per Tm: parallel, 0; no moments, +5.3. With each relaxed and with the full k-points, the best other state lies 2.7 meV per Tm higher.", "Band gap (SCAN): none, so it is a metal. The density of states at the Fermi level, averaged over about 0.1 eV, is 1.74 per eV per atom. Its spin polarisation is 11%, in favour of the majority spin."]}, "run_times": {"this_calculation": ["VASP, SCAN single point, 10 runs (light settings): from 17 s (2 atoms, 100 k-points, spin-polarised) to 18 min (4 atoms, 504 k-points, spin-polarised) on 4 vCPUs, summing to 30 min.", "VASP, SCAN single point (4 atoms, 576 k-points, spin-polarised, light settings): 4.6 min on 16 vCPUs (AMD EPYC).", "The learned potential PET-OMat, finite-difference Hessian to precondition DFT's relaxation, 4 runs (2 atoms): 7 to 12 s each on 4 vCPUs (AMD EPYC), summing to 37 s.", "VASP, SCAN relaxation, 3 runs (2 atoms, 3 steps): from 78 s (1,152 k-points) to 4.8 min (968 k-points, spin-polarised) on 4 vCPUs, summing to 8.1 min.", "VASP, SCAN relaxation (2 atoms, 2,250 k-points, spin-polarised, 3 steps): 3.2 min on 16 vCPUs (AMD EPYC).", "VASP, SCAN single point with band energies (2 atoms, 2,250 k-points, bands at 174 k-points, spin-polarised): 95 s on 16 vCPUs (Intel Xeon).", "Together these used 5.1 vCPU-hours."]}}